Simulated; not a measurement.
{"formula": "NaSnVO5", "space_group": "C2/c", "property": "Mössbauer parameters", "of": {"nucleus": "119Sn"}, "method": {"name": "r²SCAN", "program": "dft", "known_error": "In our tests its isomer shifts missed 27 measured ones by 0.12 mm/s on average, and its splittings were typically a quarter off, and too large for tin(II)."}, "notes": ["The parameters are for atoms at rest. Velocities are for the γ ray of 23.87 keV. The splitting has the sign of eQVzz, for the excited level's tabulated quadrupole moment Q of −132 mb (Stone, IAEA, INDC(NDS)-0833, 2021).", "The isomer shift is against CaSnO₃ or SnO₂, from the density at the nucleus by a straight line that is fitted to the measured shifts of 27 sites. How well it ranks similar crystals hasn't been tested.", "Spin–orbit coupling is left out, which can move the gradients at and beside Sn. In our tests it moved some heavy elements' by next to nothing, and Bi's in Bi₂Se₃ by over half.", "The remaining notes are on the crystal's structure and ground state.", "In a chromate or an alkali metal's vanadate, the gap in r²SCAN can be too wide, as four were by 15 to 23% in our tests."], "structure": {"cell": {"a": 6.953, "b": 9.09, "c": 7.266, "beta": 113.26}, "sites": [["Na", "4e", 0, 0.3285, 0.25], ["Sn", "4a", 0, 0, 0], ["V", "4e", 0, 0.677, 0.25], ["O", "4e", 0, 0.0811, 0.25], ["O", "8f", 0.103, 0.2108, 0.6227], ["O", "8f", 0.1857, 0.4361, 0.9133]], "relaxed_in": "r²SCAN", "starting_structure": "a calculated one from the Alexandria database"}, "values": {"sites": {"Sn": {"isomer_shift_mm_per_s": 0.09, "quadrupole_splitting_mm_per_s": 1.74, "Vzz_1e21_V_per_m2": -21.0, "asymmetry": 0.06, "Vzz_axis": "towards a neighbouring O"}}}, "ground_state": {"method": "r²SCAN", "program": "dft", "energy_above_hull_meV_per_atom": 21, "magnetic_order": "none"}, "notes_on_the_results": {"notes": ["By Löwdin's projections, Sn's valence shell holds 0.80 s and 1.46 p electrons, of which the p orbital along the axis of Vzz holds 0.49 electrons, and the two across it 0.48 each on average. These counts move charge from anions to cations, so they compare only between sites with like neighbours, and to about 0.03 electron. In our tests an imbalance of under 0.2 electron followed the gradient poorly. In a few test crystals an s electron was worth about +3.6 mm/s of shift, and a p electron −0.4."]}, "run_times": {"this_property": ["r²SCAN single point with electric field gradients (16 atoms, 175 k-points): 8 s on 16 vCPUs (Intel Xeon).", "r²SCAN single point (16 atoms, 175 k-points): 8 s on 16 vCPUs (Intel Xeon).", "Together these used 4.3 vCPU-minutes."]}}